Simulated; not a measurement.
{"formula": "ZrRh2Pt", "space_group": "P4/mmm", "property": "surface energy and work function", "of": {"face": "(1 0 0)", "termination": "half a plane of RhPt, with ZrRh at 1.99 Å beneath it as cut"}, "method": {"name": "r²SCAN on a slab", "program": "dft", "known_error": "In our r²SCAN tests, work functions were 0.2 eV too low on average and up to 0.7 (37 faces of 16 crystals), and five elements' mean surface energies within 21% of measurement; compounds' are untested."}, "notes": ["The surface stress is rough: in our test on one face of a metal, it went from 0.8 to 1.9 N/m with the mesh and the thickness.", "The cut leaves half of one plane on each side, and a face that ends in a whole plane can have very different values.", "The cut breaks 25.8 Rh–Pt (2.79 Å), 12.9 Rh–Rh (2.82 Å), 12.9 Zr–Pt (2.82 Å) and 12.9 Zr–Rh (2.79 Å) bonds per nm², for the two new faces together.", "The slab is bare and stoichiometric. A learned potential (PET-OMat) chose its cut and starting positions, from which r²SCAN relaxed it. A reconstruction may have been missed, and no other thickness was tried.", "The values leave out spin–orbit coupling."], "structure": {"cell": {"a": 3.986, "c": 3.896}, "sites": [["Zr", "1a", 0, 0, 0], ["Rh", "2e", 0, 0.5, 0.5], ["Pt", "1c", 0.5, 0.5, 0]], "relaxed_in": "r²SCAN", "starting_structure": "a calculated one from the Alexandria database", "slab": {"atoms": 32, "thickness_A": 15.9, "surface_cell": {"a": 5.57, "b": 5.57, "gamma": 88.7}}}, "values": {"surface_energy_J_per_m2": 2.62, "work_function_eV": 4.41, "tensile_surface_stress_averaged_over_directions_N_per_m": 1.5, "outer_atoms_move_out_from_slab_middle_A": {"Rh": -0.26, "Pt": -0.21}}, "ground_state": {"method": "r²SCAN", "program": "dft", "energy_above_hull_meV_per_atom": 0, "magnetic_order": "none"}, "notes_on_the_results": {"notes": ["Another cut of this face gives 2.48 J/m², as the mean of its two sides."]}, "run_times": {"this_property": ["The learned potential PET-OMat, first guess at the structure, which DFT may not use (4 atoms): 9 s on 4 vCPUs (AMD EPYC).", "The learned potential PET-OMat, screening and relaxations of candidate slabs, 3 runs (at most 112 atoms): from 20 s (1 face) to 64 s (13 faces) on 16 vCPUs, summing to 1.8 min.", "r²SCAN relaxation in a fixed cell, 5 runs (cell with vacuum): from 27 s (16 atoms, 100 k-points, 3 steps) to 61 s (16 atoms, 100 k-points, 5 steps) on 16 vCPUs (Intel Xeon), summing to 3.5 min.", "r²SCAN single point, 5 runs: from 14 s (8 atoms, 1,700 k-points) to 1.8 min (32 atoms, 100 k-points, cell with vacuum) on 16 vCPUs (Intel Xeon), summing to 4.1 min.", "r²SCAN single point, 5 runs: from 20 s (4 atoms, 3,332 k-points) to 58 s (16 atoms, 196 k-points, cell with vacuum) on 4 vCPUs (Intel Xeon), summing to 3.2 min.", "Together these used 2.7 vCPU-hours.", "These runs were for 5 cuts of its faces together."]}}